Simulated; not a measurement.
{"formula": "Cs2RbAu3", "space_group": "P4/mmm", "property": "Mössbauer parameters", "of": {"nucleus": "197Au"}, "method": {"name": "r²SCAN", "program": "dft", "known_error": "Those of linear gold(I) were 11 to 38% too small, and those of square-planar gold(III) up to 1.9 mm/s off, most of all where the measured one is near zero."}, "notes": ["Spin–orbit coupling is left out, which can move the gradients at and beside Au. In our tests it moved some heavy elements' by next to nothing, and Bi's in Bi₂Se₃ by over half.", "The line was fitted to shifts from −1.47 to +2.45 mm/s, so one outside that range may be further off.", "The remaining notes are on the crystal's structure and ground state.", "In an intermetallic compound, boride, carbide or silicide of a transition metal, the gap in r²SCAN can be too wide as well as too narrow."], "values": {"sites": {"Au1": {"isomer_shift_mm_per_s": null, "quadrupole_splitting_mm_per_s": 0.11, "Vzz_1e21_V_per_m2": 1.05, "asymmetry": 0, "Vzz_axis": "along c"}, "Au2": {"isomer_shift_mm_per_s": null, "quadrupole_splitting_mm_per_s": -0.17, "Vzz_1e21_V_per_m2": -1.6, "asymmetry": 0, "Vzz_axis": "along c (towards a neighbouring Au)"}}}, "structure": {"cell": {"a": 4.218, "c": 12.606}, "sites": [["Cs", "2g", 0, 0, 0.3281], ["Rb", "1a", 0, 0, 0], ["Au", "1d", 0.5, 0.5, 0.5], ["Au", "2h", 0.5, 0.5, 0.1524]], "relaxed_in": "r²SCAN", "starting_structure": "a calculated one from the Alexandria database"}, "ground_state": {"method": "r²SCAN", "program": "dft", "energy_above_hull_meV_per_atom": 13, "magnetic_order": "none"}, "notes_on_the_results": {"notes": ["The parameters are for atoms at rest. Velocities are for the γ ray of 77.3 keV. The splitting has the sign of eQVzz, for the ground level's tabulated quadrupole moment Q of +547 mb (Stone, IAEA, INDC(NDS)-0833, 2021). A site's number counts its element's sites in the structure's order.", "At Au1 the isomer shift comes out as +8.44 mm/s.", "At Au2 the isomer shift comes out as +8.22 mm/s.", "By Löwdin's projections in the DFT code, Au1's d orbitals hold 9.82 electrons, and dxy + dx²−y² − (dxz + dyz)/2 − dz² is 0.00, with z along the axis of Vzz; Au2's d orbitals hold 9.88 electrons, and dxy + dx²−y² − (dxz + dyz)/2 − dz² is 0.00, with z along the axis of Vzz. These counts move charge from anions to cations, so they compare only between sites with like neighbours, and to about 0.03 electron. A positive imbalance makes Vzz more positive, but uneven p orbitals, which aren't counted, often outweigh it.", "The isomer shift is against a source in Pt, from the density at the nucleus by a straight line that is fitted to the measured shifts of 12 sites. It misses those by nearly a fifth of their range, so the shift isn't given as a value."]}, "run_times": {"this_property": ["r²SCAN single point with electric field gradients (6 atoms, 243 k-points): 8 s on 4 vCPUs (Intel Xeon).", "r²SCAN single point (6 atoms, 243 k-points): 8 s on 4 vCPUs (Intel Xeon).", "Together these used 64 vCPU-seconds."]}}